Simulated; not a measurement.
{"formula": "MgSn2O3", "space_group": "Pnma", "property": "surface energy and band edges", "of": {"face": "(0 0 1)", "terminations": ["O, with MgSn at 0.55 Å beneath it as cut", "O, with Sn at 0.78 Å beneath it as cut"]}, "method": {"name": "r²SCAN on a slab, with HSE06 for the band edges that are marked so", "program": "dft", "known_error": "In our tests on ten faces, ionisation energies were on average 0.4 eV off in HSE06 and 0.8 in r²SCAN, and up to 1.1 and 1.7 too low (MgO), and seven faces' affinities 0.3 and 0.4 eV off on average, and up to 0.9 and 1.2; the surface energy is untested."}, "notes": ["The cut breaks 4.4 Mg–O (2.10 Å) and 4.4 Sn–O (2.23 Å) bonds per nm², for the two new faces together.", "The slab's two sides differ, so its energy and stress are their means, and any pair of numbers is in the order of the terminations.", "The slab is bare and stoichiometric. A learned potential (PET-OMat) chose its cut and starting positions, from which r²SCAN relaxed it, with its middle held. A reconstruction may have been missed.", "The values leave out spin–orbit coupling.", "The remaining notes are on the crystal's structure and ground state.", "The gap in r²SCAN is typically 20 to 30% too narrow, by our tests."], "structure": {"cell": {"a": 6.298, "b": 3.62, "c": 16.485}, "sites": [["Mg", "4c", 0.2205, 0.25, 0.1681], ["Sn", "4c", 0.2677, 0.25, 0.5037], ["Sn", "4c", 0.3571, 0.25, 0.8326], ["O", "4c", 0.0409, 0.25, 0.2675], ["O", "4c", 0.088, 0.25, 0.0513], ["O", "4c", 0.1771, 0.25, 0.6346]], "relaxed_in": "r²SCAN", "starting_structure": "a calculated one from the Open Quantum Materials Database", "slab": {"atoms": 48, "thickness_A": 33.0, "surface_cell": {"a": 3.62, "b": 6.3, "gamma": 90.0}}}, "values": {"mean_surface_energy_J_per_m2": 0.46, "ionisation_energy_eV": [4.38, 4.86], "electron_affinity_eV": [3.09, 3.58], "ionisation_energy_hse06_eV": [4.54, 5.03], "electron_affinity_hse06_eV": [2.92, 3.41], "mean_tensile_surface_stress_averaged_over_directions_N_per_m": 0.3, "outer_atoms_move_out_from_slab_middle_A": [{"O": -0.13}, {"O": -0.08}]}, "ground_state": {"method": "r²SCAN", "program": "dft", "energy_above_hull_meV_per_atom": 101, "magnetic_order": "none"}, "notes_on_the_results": {"notes": ["Another cut of this face gives 0.52 J/m²."]}, "run_times": {"this_property": ["The learned potential PET-OMat, first guess at the structure, which DFT may not use (24 atoms): 8 s on 4 vCPUs (Intel Xeon).", "The learned potential PET-OMat, screening and relaxations of candidate slabs, 4 runs: from 2.1 min (at most 128 atoms, 1 face) to 10 min (at most 128 atoms, 13 faces) on 16 vCPUs (AMD EPYC), summing to 19 min.", "r²SCAN single point, 13 runs: from 13 s (48 atoms, 24 k-points) to 83 s (144 atoms, 6 k-points, cell with vacuum) on 16 vCPUs (AMD EPYC), summing to 7.8 min.", "r²SCAN single point, 6 runs: from 17 s (24 atoms, 8 k-points, cell with vacuum) to 42 s (24 atoms, 96 k-points) on 4 vCPUs (AMD EPYC), summing to 2.7 min.", "r²SCAN single point, 4 runs (24 atoms): from 19 s (48 k-points) to 32 s (24 k-points, cell with vacuum) on 4 vCPUs, summing to 93 s.", "r²SCAN single point (48 atoms, 12 k-points, cell with vacuum): 29 s on 16 vCPUs (Intel Xeon).", "r²SCAN relaxation in a fixed cell, 2 runs (24 atoms, 15 k-points, cell with vacuum, 6 steps): 8 to 20 s each on 16 vCPUs (Intel Xeon).", "r²SCAN relaxation in a fixed cell (48 atoms, 5 k-points, cell with vacuum, 6 steps): 4 s on one H100 GPU.", "r²SCAN relaxation in a fixed cell, 9 runs (cell with vacuum): from 17 s (48 atoms, 15 k-points, 4 steps) to 93 s (144 atoms, 3 k-points, 7 steps) on 16 vCPUs (AMD EPYC), summing to 6.1 min.", "r²SCAN single point with band energies, 6 runs (cell with vacuum): from 42 s (48 atoms, 24 k-points, bands at 26 k-points) to 3.5 min (144 atoms, 6 k-points, bands at 17 k-points) on 16 vCPUs (AMD EPYC), summing to 9.9 min.", "r²SCAN single point with band energies, 2 runs (24 atoms, bands at 1 k-point): 15 s (24 k-points) and 22 s (64 k-points) on 4 vCPUs (AMD EPYC).", "HSE06 single point with band energies (24 atoms, 64 k-points, bands at 1 k-point): 84 s on 32 vCPUs (Intel Xeon).", "HSE06 single point, 6 runs (cell with vacuum): from 24 s (24 atoms, 8 k-points) to 2.3 min (96 atoms, 2 k-points) on 16 vCPUs (AMD EPYC), summing to 7.8 min.", "Together these used 15 vCPU-hours and 4 s of an H100.", "These runs were for 6 cuts of its faces together."]}}